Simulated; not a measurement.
{"formula": "YCuAgIn", "space_group": "F-43m", "property": "relaxed structure and formation energy", "method": {"name": "r²SCAN", "program": "dft", "known_error": "On alloys and other crystals with few anions or none in our tests, it missed measured formation enthalpies by 0.05 eV per atom and volumes by 1.5% on average. Its competing phases and elements may have used any of our builds. Put on one zero, their energies agreed within 0.13 meV per atom in nine of ten, but about one magnetic run in fifty ended in another state."}, "notes": ["A learned potential took the relaxation's first steps, and DFT finished it. No distortion of lower symmetry was looked for, except any that an order of spins or orbitals brings, so the crystal may be unstable against one.", "The hull is built from a list of measured and predicted phases of these elements, in the same method. Most of those were relaxed by a learned potential and then loosely by DFT, which in a few left the potential's cell as it was.", "In our tests the cohesive energies of 22 transition metals missed by 0.4 eV per atom on average, and a compound carries its elements' errors in proportion.", "The states at the Fermi level are averaged over about 0.1 eV.", "The formation energy is relative to hcp Y (ferromagnetic in r²SCAN, unlike the real metal; the moments lower that metal by about 40 meV per Y atom), fcc Cu, fcc Ag and tetragonal In.", "Our list of phases has no other structure of this formula, so none was compared."], "values": {"formation_energy_eV_per_atom": -0.359, "energy_above_hull_meV_per_atom": 49, "cohesive_energy_eV_per_atom": 3.68, "band_gap_eV": 0.0, "states_at_fermi_level_per_eV_per_atom": 0.34, "unenhanced_sommerfeld_coefficient_mJ_per_K2_per_mol_of_atoms": 0.79, "density_g_per_cm3": 7.96, "volume_Å3_per_atom": 19.56, "magnetic_order": "none", "dimensions_of_bonding": 3, "is_polar": false, "nearest_neighbours_Å": {"Cu–In": 2.94, "Y–Ag": 2.94, "Y–Cu": 2.94}, "neighbours": {"Y": "4 Cu at 2.94 Å, 4 Ag at 2.94 Å and 6 In at 3.39 Å", "Cu": "4 In at 2.94 Å, 4 Y at 2.94 Å and 6 Ag at 3.39 Å", "Ag": "4 Y at 2.94 Å, 4 In at 2.94 Å and 6 Cu at 3.39 Å", "In": "4 Cu at 2.94 Å, 4 Ag at 2.94 Å and 6 Y at 3.39 Å"}, "lowest_mixture_of_other_formulas": [{"formula": "YAgIn", "space_group": "P-62m", "share_of_atoms": 0.375, "formation_energy_eV_per_atom": -0.513, "structure_is_by_analogy": true}, {"formula": "YCu4In", "space_group": "F-43m", "share_of_atoms": 0.375, "formation_energy_eV_per_atom": -0.304, "structure_is_from": "the Materials Project"}, {"formula": "YAg2In", "space_group": "Fm-3m", "share_of_atoms": 0.25, "formation_energy_eV_per_atom": -0.41, "structure_is_from": "the Materials Project"}], "energy_above_that_mixture_meV_per_atom": 49}, "structure": {"cell": {"a": 6.789}, "sites": [["Y", "4a", 0, 0, 0], ["Cu", "4c", 0.25, 0.25, 0.25], ["Ag", "4d", 0.75, 0.75, 0.75], ["In", "4b", 0.5, 0.5, 0.5]], "relaxed_in": "r²SCAN", "before_relaxation": {"source": "a calculated one from the Open Quantum Materials Database", "space_group": "F-43m", "cell": {"a": 6.836}, "sites": [["Y", "4a", 0, 0, 0], ["Cu", "4c", 0.25, 0.25, 0.25], ["Ag", "4d", 0.75, 0.75, 0.75], ["In", "4b", 0.5, 0.5, 0.5]]}}, "notes_on_the_results": {"notes": ["No lower state came from starting with parallel spins."]}, "run_times": {"relaxation_and_ground_state": ["The learned potential PET-MAD, first guess at the structure, which DFT may not use (4 atoms): 14 s on 4 vCPUs (AMD EPYC).", "r²SCAN single point, 4 runs (4 atoms): from 6 s (432 k-points, light settings) to 12 s (432 k-points, spin-polarised, light settings) on 4 vCPUs (Intel Xeon), summing to 36 s.", "r²SCAN relaxation, 2 runs (4 atoms, 4 steps): 14 s (8×8×8 k-mesh) and 27 s (14×14×14 k-mesh) on 4 vCPUs (Intel Xeon).", "r²SCAN single point with band energies (4 atoms, 8×8×8 k-mesh, bands at 108 k-points): 13 s on 4 vCPUs (Intel Xeon).", "Together these used 6.9 vCPU-minutes."]}}